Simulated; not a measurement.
{"formula": "WMoSe4", "space_group": "P-6m2", "property": "a calculation that gave no result", "of": {"calculation": "the study of a defect in HSE06", "settings": {"put": "Re", "on": "W"}}, "method": {"name": "the study of a defect in HSE06, for the crystal as relaxed in r²SCAN+rVV10", "program": "VASP 6.6.1"}, "caution": "The crystal's structure or ground state is in some doubt; see the notes after the results.", "structure": {"cell": {"a": 3.305, "c": 13.125}, "sites": [["W", "1a", 0, 0, 0], ["Mo", "1d", "1/3", "2/3", 0.5], ["Se", "2h", "1/3", "2/3", 0.1267], ["Se", "2i", "2/3", "1/3", 0.3737]], "relaxed_in": "r²SCAN+rVV10", "starting_structure": "a calculated one from the Open Quantum Materials Database"}, "ground_state": {"method": "r²SCAN+rVV10", "program": "our DFT code", "energy_above_hull_meV_per_atom": 3, "magnetic_order": "none"}, "notes_on_the_results": {"notes": ["Not enough of the hybrid's runs finished soundly to give an energy.", "The remaining notes are on the crystal's structure and ground state.", "The crystal's relaxation began in space group Amm2 with 6 atoms in the primitive cell, and ended within 0.03 Å of the higher symmetry of space group P-6m2.", "At its size, the gap in r²SCAN+rVV10 is typically 20 to 40% too narrow, by our tests, and can be under half the real one."]}, "run_times": {"this_calculation": ["Our DFT code, r²SCAN single point, 2 runs (6 atoms): 6 s (96 k-points) and 13 s (363 k-points) on 4 vCPUs (AMD EPYC).", "Our DFT code, r²SCAN single point with band energies, 4 runs (6 atoms): from 12 s (96 k-points, bands at 131 k-points) to 16 s (96 k-points, bands at 56 k-points) on 4 vCPUs (AMD EPYC), summing to 55 s.", "Our DFT code, HSE06 single point with band energies (6 atoms, 128 k-points, bands at 4 k-points): 72 s on 16 vCPUs (AMD EPYC).", "Our DFT code, r²SCAN DFPT Γ-point phonons, permittivity and Born charges with their ground state (6 atoms, 200 k-points, further k-points of its own for the field's response): 44 s on 16 vCPUs (AMD EPYC).", "pydefect, finite-size charge corrections, 15 runs: 2 to 3 s each on 4 vCPUs, summing to 31 s."]}}